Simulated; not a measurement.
{"step": "Ni(tmeda)Cl* + Al(CH3)3Cl* → Ni(tmeda)(CH3)Cl* + Al(CH3)2Cl*", "abbreviations": {"tmeda": "tetramethylethylenediamine, C6H16N2"}, "face": "Ni(111)", "about": "Part of a network of reactions for the thermal atomic layer deposition of Ni on itself. The slab was cut from the crystal at rev-vdW-DF2's lattice (a = 3.497 Å), and is 6.1 Å thick, with its lowest 50% of atoms held. It's a magnet in rev-vdW-DF2, with up to 0.7 μB on an atom, and the learned potentials that proposed its structures take no spin. In rev-vdW-DF2's tests of this slab with Cl, CO and an adatom, a finer k-mesh than the energies' moved an energy of adsorption by up to 0.01 eV (0.8%), a wider cell (where the site was the same) by 0.007 eV (0.4%), and more held layers by 0.01 eV (0.6%), where the percentages are of those energies' mean size. r²SCAN+rVV10 makes the clean slab a stronger magnet than rev-vdW-DF2 does (0.81 μB an atom against 0.65), and can stand apart on it: counted from CH₄ and H₂, it puts a C atom 0.48 eV higher, against at most 0.13 on the pure metals without spin.", "method": "Plane-wave PAW DFT in our DFT code. rev-vdW-DF2 made the structures and vibrations, from starts that learned potentials proposed, and r²SCAN+rVV10, optB88-vdW and RPBE are single points on those structures. optB88-vdW is close kin to rev-vdW-DF2, so their agreement shows little, and RPBE has no dispersion, so it binds large fragments too weakly. A star marks what is adsorbed. Each fragment is alone in its cell on a clean face, where a film that grows is crowded and rough. Energies are electronic, with no zero-point energy unless they say so. The slab is Ni100, with its lowest 50 atoms held, in a cell of 1.32 nm² by 25 Å, with a dipole correction. Its k-mesh is 2×2 shifted for structures and 2×2 shifted for energies, which are extrapolated from a Gaussian smearing of 0.2 eV. Each energy had a search for lower electronic states. rev-vdW-DF2's also tested for a magnet, and the other methods have spin only where it found one. Reactants and products are each at their lowest found, and apart, from runs that aren't among those timed here. For a metal complex that any cycle doses, a whole silane, H2, O2, O3 and N2O, that is only among the forms in which it lands from the gas.", "search": "The learned potential PET-MAD began 36 scans and 80 guesses with the bonds half made, and refined the lowest.", "known_errors": ["Against 9 binding energies of H, O and small molecules on Ru, Rh and Ir, derived from measurements, the mean absolute error was 0.33 eV (29% of the mean size) in rev-vdW-DF2, 0.49 (43%) in r²SCAN+rVV10, 0.33 (29%) in optB88-vdW and 0.29 (25%) in RPBE. In rev-vdW-DF2, all of them were too strong. RPBE's error is mostly that of NH₃ and two alkanes, which it binds too weakly or not at all. In rev-vdW-DF2, 7 differences between them of over 0.2 eV (0.61 on average) were 25% off, and 100% had the right sign. So rev-vdW-DF2 missed our pass mark (0.2 eV and 25%, with differences under 50% off and 85% right in sign). Trends between faces are barely tested. No measured case had a halogen, a precursor or a large ligand, or was on Mo or a compound.", "In all 26 whole reactions that were checked against tabulated enthalpies (of metal halides, carbonyls and RuO₄), all four methods put the way from the gaseous precursor to the film too far uphill, by a mean 1.6 to 1.9 eV a molecule (47% to 57% of the mean size). Their spread doesn't show this error, and how it's shared among the steps is unknown.", "A random 162 steps were searched again on PET-MAD alone, about three times as hard and from another seed. In rev-vdW-DF2 its top was over 0.1 eV lower (about 14% of a typical barrier) in 24, and that much higher in 11. Only 10 of the lower ones were converged saddles that lead to the products, and those were at most 0.5 eV lower.", "As a test of the program alone, VASP made r²SCAN+rVV10 single points on the same structures for 1099 steps of smaller fragments without spin. Its barriers differed from our DFT code's by a mean 0.004 eV (0.6% of their mean size), and by at most 0.03."], "outcome": "Its barrier is unknown, which doesn't show that the step is slow. The search with the potential found no path from these reactants to these products.", "reaction_energy_eV": {"rev-vdW-DF2": 0.58, "r²SCAN+rVV10": 0.71, "optB88-vdW": 0.63, "RPBE": 0.63, "range": "0.13 eV, 20% of their mean size (0.13 eV without RPBE)", "signs": "agree"}, "notes": ["Whatever has over nine atoms other than H is in a wider cell than the rest. Each energy is taken against its own cell's clean slab."], "doubts": ["Some of these results are doubtful; see the notes after them."], "notes_on_the_results": {"doubts": ["Al(CH3)3Cl* is 0.83 eV higher in rev-vdW-DF2 in the lowest pose found with no bond past the usual limit.", "Al(CH3)2Cl* has a pose 0.14 eV lower in rev-vdW-DF2 that counts as broken, though its Al–C distance is only 2.81 Å, so its energy depends on where a bond is taken to end."]}, "run_times": ["a search for a fragment's poses with the learned potential PET-MAD (126 atoms): 1,132 s on 16 vCPUs (AMD EPYC).", "a search for a step's saddles with the learned potential PET-MAD (140 atoms): 2,623 s on 16 vCPUs (AMD EPYC)."]}